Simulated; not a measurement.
{"material": "amorphous SiO₂/largely crystalline HfO₂ with an oxide layer of Ti, at 3.6×10¹⁴ cations/cm²", "family": "thinner and thicker dipole layers between amorphous silica and largely crystalline hafnia", "design": {"dopant": "Ti", "codopant": null, "share": 50, "cations": 4}, "added_cations_1e14_per_cm2": {"Ti": 3.63}, "method": "Learned potentials made this structure. NEP89 quenched the two films, and PET-MAD relaxed them, and then, with every mass set to 25 u, melted the middle of the stack at 5000 K, held it at 3200 K for 4.5 ps, cooled it to 1400 K in 9 ps and then to 100 K, and relaxed it. r²SCAN at 500 eV (PAW, Γ point, dipole correction) then relaxed it for up to 12 steps, towards 0.12 eV/Å. Atoms tagged 0 stayed where the potentials put them, and those tagged 2 moved as one body. The undoped stacks' and crystalline oxides' values were calculated beforehand in the DFT code, with the same PAW files. A threshold shift is the vacuum step of a blank, which is the same stack with a layer of HfO₂, less this stack's. The blank's layer has as many cations as this one. What HSE06 adds to the blank is taken from a blank with eight. No cell was tested for whether bonds still join the silica to the hafnia.", "check_against_measurements": "At this dose the method failed its check. With La, Al and Y, mean shifts from the blank were 0.165 V off, where predicting no shift gives 0.166, though the three came out in the measured order. From the stack with no layer, which wasn't the check's zero, they were 0.05 V off. The measured values were interpolated or scaled from other doses, and the other elements and quantities are unchecked at this one. Measured with Ti alone, in other stacks: about +0.25 V for 1 nm of its oxide (Maeng et al., Applied Physics Letters 96, 082905, 2010).", "limits": "There is no silicon channel, gate metal or fixed charge, and the layer was put at the interface by hand. The potentials have no explicit long-range electrostatics. PET-MAD's energies favour large dipoles more than r²SCAN's do, so it probably exaggerates differences between layers. The slab's free faces can set its gap. The melt's height is fixed by an assumed volume for each oxide, which the added thickness mostly repeats.", "note": "This is one small glass. Its step scatters from glass to glass by 0.6 to 1.2 V, depending on the layer, so only the mean of many is a prediction. A state's shares are as the DFT code divides it among the atoms, and another division would give other shares.", "zero_of_the_shifts": "The blank only adds HfO₂ to HfO₂, which should shift nothing, yet its vacuum step lies 0.21 ± 0.05 V from that of the stack with no layer, for an unknown cause. So the zero of these shifts is unsure by about that much, and those from the blank were mostly more negative than the measured ones. This layer's mean shift is negative from the blank and positive from the stack with no layer, so the calculation doesn't show which way it moves a threshold.", "threshold_shift_of_all_cells_V": {"mean": -0.083, "standard_error": 0.065, "cells": 126, "mean_from_the_stack_with_no_layer": 0.122}, "r2SCAN": {"vacuum_step_hafnia_less_silica_eV": -1.026, "slab_gap_eV": 3.261, "highest_filled_state_shares": {"O": 0.96, "Si": 0.0, "Hf": 0.04, "Ti": 0.0}, "lowest_empty_state_shares": {"O": 0.2, "Si": 0.0, "Hf": 0.06, "Ti": 0.73}, "threshold_shift_V": -0.224, "largest_force_left_eV_per_angstrom": 0.099, "dopants": {"Ti": {"effective_coordination_number": 4.25, "oxygen_bond_angstrom": 1.861, "share_of_its_oxygens_on_Si": 0.12, "share_of_its_oxygens_on_Hf": 0.94}}, "Si_O_Si_bridges": 45, "oxygens_on_one_Si": 6, "O_O_bonds": 0}, "structure_from_the_learned_potentials": {"cell_angstrom": [10.5, 10.5, 28.0], "elements": "O O Si O O O O O O Si Si Si Si O O Si O Si O O O Si Si O O Si O O Si O O O O Si O Si Si O O Si O O O O O O O O Si O O O Si O O O O Si Si Si Si O Si Si O O O O O Si O O Hf O O Hf O Hf Hf O O O Hf Hf O O Hf O Hf O Hf O O O Hf O Hf O O O O O Hf O O O O O O O O O O O O O O O O Hf O O Hf Hf O O O Hf O O Hf Hf O O O Hf O O Hf Hf O Hf Hf Hf O Ti Ti Ti O Ti O O O O O O", "tags": "110010010100100011101110111010101001111001101001011001010110000100111010212121212121211122222212111112212222111211112111111211222211222212212122111111111111", "positions_angstrom": [[10.323, 2.572, 12.458], [4.55, 8.583, 10.042], [0.344, 5.976, 6.333], [9.718, 9.804, 5.522], [3.406, 4.505, 10.354], [4.152, 6.838, 8.02], [7.251, 0.693, 5.406], [0.208, 6.713, 14.044], [0.529, 8.757, 7.64], [7.389, 10.098, 11.425], [0.458, 9.596, 9.012], [3.5, 6.407, 6.593], [7.132, 6.024, 10.293], [6.832, 5.11, 6.883], [0.654, 3.058, 8.065], [5.507, 4.121, 6.751], [7.072, 10.359, 9.863], [8.98, 8.013, 10.759], [8.041, 5.095, 9.355], [6.113, 8.684, 8.025], [1.51, 2.336, 10.396], [4.938, 4.23, 9.803], [0.678, 6.874, 12.497], [4.323, 5.068, 6.136], [1.314, 8.377, 12.541], [1.906, 9.629, 11.703], [7.236, 5.884, 11.886], [5.189, 3.599, 8.259], [0.37, 2.089, 9.303], [5.562, 2.706, 5.879], [7.756, 7.452, 9.857], [8.28, 10.356, 7.609], [8.386, 0.729, 11.952], [6.818, 10.139, 8.292], [4.544, 0.043, 5.489], [1.313, 2.12, 11.987], [2.894, 4.622, 11.898], [5.925, 9.928, 12.066], [9.667, 9.138, 9.841], [5.759, 1.071, 6.043], [3.595, 9.379, 7.64], [4.895, 7.537, 12.446], [5.549, 3.38, 11.058], [9.48, 6.137, 7.263], [2.472, 3.128, 12.525], [8.721, 3.647, 7.613], [3.735, 7.748, 5.631], [1.662, 9.369, 10.116], [0.486, 8.895, 6.006], [9.429, 2.225, 10.048], [10.005, 6.92, 11.359], [1.92, 6.02, 6.811], [4.563, 8.34, 8.444], [7.783, 3.134, 12.054], [1.916, 9.595, 5.561], [5.615, 5.714, 9.853], [0.292, 7.362, 5.437], [4.74, 8.897, 11.625], [6.229, 3.059, 12.545], [8.717, 0.44, 6.138], [3.476, 9.358, 6.012], [0.119, 4.393, 5.854], [10.071, 3.192, 6.848], [8.977, 2.189, 11.617], [9.642, 1.796, 6.136], [0.574, 0.648, 8.636], [3.452, 9.732, 12.078], [1.345, 0.536, 12.281], [4.037, 4.963, 13.039], [8.234, 5.179, 7.75], [8.184, 8.772, 11.924], [5.866, 0.78, 7.639], [6.609, 5.853, 21.068], [6.349, 4.106, 13.875], [4.86, 6.966, 20.777], [4.777, 4.987, 17.917], [6.607, 4.48, 22.54], [10.295, 2.261, 17.578], [1.361, 3.189, 22.168], [9.247, 4.446, 15.192], [3.111, 4.48, 22.538], [6.726, 9.821, 15.31], [8.36, 8.44, 22.163], [7.59, 3.39, 15.744], [1.362, 9.695, 20.581], [6.849, 6.982, 14.753], [8.192, 5.209, 18.357], [9.692, 9.73, 14.143], [3.108, 5.853, 21.065], [3.109, 9.73, 22.54], [10.11, 0.606, 21.064], [10.11, 4.483, 22.54], [3.11, 2.039, 22.594], [6.61, 7.289, 22.592], [1.434, 9.96, 18.297], [1.361, 4.444, 20.584], [5.926, 6.091, 13.317], [8.914, 9.208, 16.494], [1.804, 4.318, 14.68], [8.152, 7.21, 17.731], [6.405, 5.631, 19.066], [8.358, 4.444, 20.585], [8.36, 3.189, 22.167], [6.09, 2.221, 16.44], [10.11, 2.041, 22.592], [3.109, 7.289, 22.59], [4.86, 1.718, 20.777], [10.11, 7.292, 22.591], [3.64, 2.127, 15.421], [7.525, 1.608, 14.473], [5.121, 7.585, 17.273], [8.358, 9.694, 20.58], [10.032, 0.453, 18.819], [4.486, 0.03, 16.787], [1.299, 9.431, 16.351], [0.101, 8.365, 18.679], [8.359, 6.969, 20.776], [0.66, 4.003, 17.084], [6.713, 9.477, 18.357], [5.549, 1.022, 15.05], [4.143, 4.91, 15.962], [8.555, 3.323, 17.737], [6.812, 8.03, 16.377], [6.609, 0.604, 21.067], [6.764, 4.906, 16.779], [2.718, 8.353, 18.468], [10.109, 9.732, 22.533], [1.361, 8.439, 22.164], [4.859, 9.691, 20.582], [1.361, 1.721, 20.777], [8.702, 9.022, 18.577], [0.035, 8.401, 15.384], [4.861, 4.442, 20.582], [6.61, 2.039, 22.593], [6.61, 9.73, 22.538], [4.86, 8.437, 22.166], [1.662, 1.422, 17.413], [8.359, 1.72, 20.776], [3.109, 0.604, 21.068], [1.339, 6.705, 18.415], [1.359, 6.969, 20.775], [4.62, 9.236, 18.374], [10.109, 5.855, 21.068], [4.861, 3.188, 22.166], [9.466, 1.444, 16.065], [0.386, 5.0, 15.59], [3.516, 1.653, 17.308], [3.509, 3.874, 14.683], [10.103, 5.758, 18.989], [8.523, 0.158, 15.098], [3.114, 5.772, 18.825], [1.698, 5.709, 11.998], [4.094, 3.12, 18.118], [3.261, 0.36, 18.935], [5.304, 1.912, 13.203], [0.66, 6.675, 16.525]]}, "structure_after_r2SCAN": {"cell_angstrom": [10.5, 10.5, 28.0], "elements": "O O Si O O O O O O Si Si Si Si O O Si O Si O O O Si Si O O Si O O Si O O O O Si O Si Si O O Si O O O O O O O O Si O O O Si O O O O Si Si Si Si O Si Si O O O O O Si O O Hf O O Hf O Hf Hf O O O Hf Hf O O Hf O Hf O Hf O O O Hf O Hf O O O O O Hf O O O O O O O O O O O O O O O O Hf O O Hf Hf O O O Hf O O Hf Hf O O O Hf O O Hf Hf O Hf Hf Hf O Ti Ti Ti O Ti O O O O O O", "tags": "110010010100100011101110111010101001111001101001011001010110000100111010212121212121211122222212111112212222111211112111111211222211222212212122111111111111", "positions_angstrom": [[10.281, 2.593, 12.427], [4.522, 8.589, 10.035], [0.344, 5.976, 6.333], [9.718, 9.804, 5.522], [3.376, 4.547, 10.283], [4.152, 6.838, 8.02], [7.251, 0.693, 5.406], [0.075, 6.765, 13.918], [0.529, 8.757, 7.64], [7.356, 10.117, 11.419], [0.458, 9.596, 9.012], [3.5, 6.407, 6.593], [7.116, 6.048, 10.276], [6.832, 5.11, 6.883], [0.654, 3.058, 8.065], [5.507, 4.121, 6.751], [7.04, 10.378, 9.86], [8.947, 8.058, 10.7], [8.055, 5.129, 9.355], [6.113, 8.684, 8.025], [1.496, 2.352, 10.384], [4.918, 4.27, 9.766], [0.631, 6.924, 12.411], [4.323, 5.068, 6.136], [1.233, 8.452, 12.586], [1.889, 9.669, 11.716], [7.207, 5.925, 11.868], [5.189, 3.599, 8.259], [0.363, 2.086, 9.293], [5.562, 2.706, 5.879], [7.706, 7.491, 9.836], [8.28, 10.356, 7.609], [8.307, 0.79, 11.933], [6.818, 10.139, 8.292], [4.544, 0.043, 5.489], [1.281, 2.164, 11.971], [2.853, 4.68, 11.816], [5.909, 9.878, 12.064], [9.626, 9.187, 9.787], [5.759, 1.071, 6.043], [3.595, 9.379, 7.64], [4.827, 7.509, 12.418], [5.526, 3.434, 11.009], [9.48, 6.137, 7.263], [2.41, 3.215, 12.484], [8.721, 3.647, 7.613], [3.735, 7.748, 5.631], [1.632, 9.357, 10.142], [0.486, 8.895, 6.006], [9.415, 2.219, 10.013], [10.005, 6.971, 11.241], [1.92, 6.02, 6.811], [4.563, 8.34, 8.444], [7.77, 3.218, 11.956], [1.916, 9.595, 5.561], [5.61, 5.743, 9.806], [0.292, 7.362, 5.437], [4.71, 8.877, 11.62], [6.222, 3.087, 12.473], [8.717, 0.44, 6.138], [3.476, 9.358, 6.012], [0.119, 4.393, 5.854], [10.071, 3.192, 6.848], [8.938, 2.226, 11.571], [9.642, 1.796, 6.136], [0.574, 0.648, 8.636], [3.432, 9.72, 12.094], [1.362, 0.588, 12.284], [3.997, 5.015, 12.941], [8.234, 5.179, 7.75], [8.21, 8.819, 11.899], [5.866, 0.78, 7.639], [6.56, 6.063, 20.862], [6.29, 4.124, 13.802], [4.811, 7.176, 20.571], [4.763, 5.257, 17.7], [6.559, 4.69, 22.334], [10.282, 2.497, 17.435], [1.312, 3.399, 21.962], [9.127, 4.694, 15.182], [3.062, 4.69, 22.333], [6.724, 9.972, 15.126], [8.311, 8.65, 21.958], [7.602, 3.408, 15.695], [1.314, 9.905, 20.375], [6.851, 7.108, 14.65], [8.146, 5.4, 18.167], [9.695, 10.001, 13.975], [3.06, 6.063, 20.86], [3.06, 9.94, 22.334], [10.061, 0.816, 20.858], [10.061, 4.693, 22.335], [3.061, 2.249, 22.389], [6.561, 7.499, 22.387], [1.401, 10.165, 18.075], [1.312, 4.654, 20.378], [5.908, 6.113, 13.308], [8.941, 9.412, 16.298], [1.703, 4.483, 14.567], [8.137, 7.402, 17.518], [6.371, 5.898, 18.868], [8.309, 4.654, 20.379], [8.311, 3.399, 21.962], [6.086, 2.255, 16.365], [10.061, 2.251, 22.386], [3.06, 7.499, 22.385], [4.811, 1.928, 20.572], [10.061, 7.502, 22.386], [3.64, 2.316, 15.267], [7.47, 1.774, 14.32], [5.075, 7.72, 17.098], [8.309, 9.904, 20.374], [9.999, 0.663, 18.609], [4.41, 0.164, 16.592], [1.275, 9.648, 16.133], [0.065, 8.576, 18.482], [8.31, 7.179, 20.57], [0.617, 4.265, 16.984], [6.67, 9.62, 18.114], [5.502, 1.128, 14.919], [4.122, 5.2, 15.741], [8.522, 3.469, 17.682], [6.777, 8.216, 16.225], [6.56, 0.814, 20.862], [6.697, 4.968, 16.657], [2.673, 8.555, 18.257], [10.06, 9.942, 22.328], [1.312, 8.649, 21.958], [4.81, 9.901, 20.377], [1.312, 1.931, 20.571], [8.685, 9.229, 18.375], [0.045, 8.609, 15.144], [4.812, 4.652, 20.376], [6.562, 2.249, 22.388], [6.562, 9.94, 22.333], [4.811, 8.647, 21.96], [1.635, 1.646, 17.213], [8.311, 1.93, 20.57], [3.06, 0.814, 20.862], [1.292, 6.897, 18.233], [1.31, 7.179, 20.57], [4.566, 9.407, 18.182], [10.06, 6.065, 20.862], [4.812, 3.398, 21.96], [9.356, 1.762, 15.91], [0.293, 5.23, 15.464], [3.5, 1.86, 17.149], [3.417, 4.063, 14.587], [10.047, 5.981, 18.799], [8.5, 0.357, 14.95], [3.073, 5.987, 18.632], [1.682, 5.798, 11.905], [4.055, 3.37, 17.876], [3.228, 0.566, 18.737], [5.301, 1.895, 13.034], [0.641, 6.922, 16.337]]}, "run_times": ["melt and quench of 2 cells with the learned potential PET-MAD, 64 runs (156 atoms): 2,020 to 5,730 s each on 4 vCPUs (AMD EPYC, Intel Xeon).", "r²SCAN relaxation, 128 runs (156 atoms): 102 to 724 s each on 16 vCPUs (AMD EPYC, Intel Xeon).", "HSE06 single point, 4 runs (156 atoms): 364 to 575 s each on 16 vCPUs (AMD EPYC)."]}